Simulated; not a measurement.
{"material": "WTeSe on Mo₀.₂₅W₀.₇₅Se₂", "family": "stacked monolayers of transition-metal dichalcogenides", "design": {"first": "Mo0.25W0.75Se2", "second": "WTeSe"}, "what": "The band offsets of one monolayer on another. The barrier for an electron is the second sheet's conduction edge less the first's, and for a hole the first's valence edge less the second's. Where a sheet's two faces are of different elements, the one named last faces the other sheet. A polar sheet's free structure may be given either way up. No sheet's stability was tested. Structures are Cartesian, in Å.", "method": "Each free sheet is relaxed in r²SCAN+rVV10 within its structure type, after a rough relaxation in PBEsol. Its band edges against the vacuum are HSE06's, with r²SCAN's shift by spin–orbit coupling. A slightly strained common cell, relaxed in r²SCAN+rVV10, adds the dipole that joining makes. It stands for a twisted or incommensurate stack, on which the spacing and binding depend. The sheets' mixing of states and screening of each other are left out, as are excitons, and an alloy is one ordered cell. All is in VASP, without spin polarisation.", "check_against_measurements": {"summary": "Five measured barriers for electrons, all between dichalcogenides of Mo, W or Pt, were missed by 0.07 eV on average, and the difference between two that share a sheet by 0.13 eV, against 0.29 for predicting no change. Three are differences of excitons' energies that neglect their binding, so are probably too small (Baranowski 2017, Catanzaro 2023, Zhao 2024), one is converted from a valence offset (Li 2021, with Goryca 2019's gaps), and the only one from tunnelling spectra was missed by 0.26 eV (Zhang 2025). No polar sheet, no sheet of Zr, Hf or Pd, and no gap or binding energy was checked.", "properties": {"barrier for electrons": {"bar": "missed, with only five measured junctions and four independent changes, where it asks for six of each (their error in a change was 0.13 eV, against 0.29 for predicting none)", "least_change_taken_as_resolved": "0.3 eV"}}, "failed": {"barrier for holes": "an error in a change of 1.12 eV, against a bar of 0.35 and 1.07 for predicting no change, mostly through three doubtful measurements among nine"}}, "caution": "Some of these results are doubtful; see the notes after them.", "first": {"name": "Mo0.25W0.75Se2", "formula": "MoW3Se8", "structure_type": "trigonal prisms, with the metals ordered in a 2×2 cell", "edges_against_the_facing_vacuum_eV": {"r2SCAN": {"valence": -5.37, "conduction": -3.743}, "HSE06": {"valence": -5.562, "conduction": -3.591}, "HSE06_with_spin_orbit_shift": {"valence": -5.36, "conduction": -3.618}}, "edges_in_this_cell's_zone": ["K", "K"], "gap_eV": 1.741, "least_direct_gap_eV": 1.741, "vacuum_rise_from_far_to_facing_side_eV": -0.0, "before_relaxing": {"symbols": ["Se", "Mo", "Se", "Se", "W", "Se", "Se", "W", "Se", "Se", "W", "Se"], "cell": [[6.7072, 0.0, 0.0], [-3.3536, 5.808606, 0.0], [0.0, 0.0, 17.349461]], "positions": [[-0.0, 1.936202, 7.0], [0.0, 0.0, 8.674731], [-0.0, 1.936202, 10.349461], [-1.6768, 4.840505, 7.0], [-1.6768, 2.904303, 8.674731], [-1.6768, 4.840505, 10.349461], [3.3536, 1.936202, 7.0], [3.3536, 0.0, 8.674731], [3.3536, 1.936202, 10.349461], [1.6768, 4.840505, 7.0], [1.6768, 2.904303, 8.674731], [1.6768, 4.840505, 10.349461]]}, "relaxed": {"symbols": ["Se", "Mo", "Se", "Se", "W", "Se", "Se", "W", "Se", "Se", "W", "Se"], "cell": [[6.612208, 0.0, 0.0], [-3.306104, 5.72634, 0.0], [0.0, 0.0, 17.330514]], "positions": [[-0.0, 1.909514, 7.0], [-0.0, 0.0, 8.665257], [-0.0, 1.909514, 10.330514], [-1.652416, 4.771583, 7.0], [-1.647469, 2.866394, 8.665257], [-1.652416, 4.771583, 10.330514], [3.306104, 1.90878, 7.003111], [-0.0, 5.719893, 8.665257], [3.306104, 1.90878, 10.327403], [1.652416, 4.771583, 7.0], [1.647469, 2.866394, 8.665257], [1.652416, 4.771583, 10.330514]]}}, "second": {"name": "WTeSe", "formula": "WTeSe", "structure_type": "trigonal prisms, like MoS₂", "edges_against_the_facing_vacuum_eV": {"r2SCAN": {"valence": -5.487, "conduction": -4.011}, "HSE06": {"valence": -5.675, "conduction": -3.876}, "HSE06_with_spin_orbit_shift": {"valence": -5.42, "conduction": -3.926}}, "edges_in_this_cell's_zone": ["K", "K"], "gap_eV": 1.493, "least_direct_gap_eV": 1.493, "vacuum_rise_from_far_to_facing_side_eV": 0.772, "before_relaxing": {"symbols": ["Se", "W", "Te"], "cell": [[3.3667, 0.0, 0.0], [-1.68335, 2.915648, 0.0], [0.0, 0.0, 17.626594]], "positions": [[-0.0, 1.943765, 7.0], [0.0, 0.0, 8.681272], [-0.0, 1.943765, 10.626594]]}, "relaxed": {"symbols": ["Se", "W", "Te"], "cell": [[3.420132, 0.0, 0.0], [-1.710066, 2.961921, 0.0], [0.0, 0.0, 17.471381]], "positions": [[-0.0, 1.974614, 7.0], [-0.0, 0.0, 8.614194], [-0.0, 1.974614, 10.471381]]}}, "alignment": "type II, with electrons in WTeSe and holes in Mo₀.₂₅W₀.₇₅Se₂, 1.45 eV apart", "barriers_from_first_into_second_eV": {"electron": -0.293, "hole": 0.045}, "stack": {"principal_strains": [[0.008, 0.008], [-0.0078, -0.0078]], "spacing_A": 3.536, "rigid_binding_meV_per_A2": 17.49, "rise_of_second_sheet_by_the_dipole_eV": 0.015, "before_relaxing": {"symbols": ["Se", "Mo", "Se", "Se", "W", "Se", "Se", "W", "Se", "Se", "W", "Se", "Se", "Mo", "Se", "Se", "W", "Se", "Se", "W", "Se", "Se", "W", "Se", "Se", "Mo", "Se", "Se", "W", "Se", "Se", "W", "Se", "Se", "W", "Se", "Se", "Mo", "Se", "Se", "W", "Se", "Se", "W", "Se", "Se", "W", "Se", "Se", "Mo", "Se", "Se", "W", "Se", "Se", "W", "Se", "Se", "W", "Se", "Se", "Mo", "Se", "Se", "W", "Se", "Se", "W", "Se", "Se", "W", "Se", "Se", "Mo", "Se", "Se", "W", "Se", "Se", "W", "Se", "Se", "W", "Se", "Se", "W", "Te", "Se", "W", "Te", "Se", "W", "Te", "Se", "W", "Te", "Se", "W", "Te", "Se", "W", "Te", "Se", "W", "Te", "Se", "W", "Te", "Se", "W", "Te", "Se", "W", "Te", "Se", "W", "Te", "Se", "W", "Te", "Se", "W", "Te", "Se", "W", "Te", "Se", "W", "Te", "Se", "W", "Te", "Se", "W", "Te", "Se", "W", "Te", "Se", "W", "Te", "Se", "W", "Te", "Se", "W", "Te", "Se", "W", "Te", "Se", "W", "Te", "Se", "W", "Te", "Se", "W", "Te", "Se", "W", "Te", "Se", "W", "Te"], "cell": [[17.633437, 0.0, 0.0], [8.816718, 15.271004, 0.0], [0.0, 0.0, 24.077895]], "positions": [[16.37439, 11.634492, 7.0], [15.114375, 13.089432, 8.665257], [16.37439, 11.634492, 10.330514], [19.522007, 10.544125, 7.0], [18.261076, 11.992506, 8.665257], [19.522007, 10.544125, 10.330514], [13.854843, 9.453479, 7.003111], [18.888714, 8.7312, 8.665257], [13.854843, 9.453479, 10.327403], [17.003914, 8.363392, 7.0], [15.750522, 9.818302, 8.665257], [17.003914, 8.363392, 10.330514], [22.672046, 9.45292, 7.0], [21.412031, 10.90786, 8.665257], [22.672046, 9.45292, 10.330514], [8.186226, 8.362553, 7.0], [6.925295, 9.810934, 8.665257], [8.186226, 8.362553, 10.330514], [20.1525, 7.271907, 7.003111], [7.552933, 6.549628, 8.665257], [20.1525, 7.271907, 10.327403], [5.668133, 6.18182, 7.0], [4.414741, 7.63673, 8.665257], [5.668133, 6.18182, 10.330514], [11.336265, 7.271348, 7.0], [10.07625, 8.726288, 8.665257], [11.336265, 7.271348, 10.330514], [14.483882, 6.180981, 7.0], [13.222951, 7.629362, 8.665257], [14.483882, 6.180981, 10.330514], [8.816719, 5.090335, 7.003111], [13.850589, 4.368056, 8.665257], [8.816719, 5.090335, 10.327403], [11.965789, 4.000248, 7.0], [10.712397, 5.455158, 8.665257], [11.965789, 4.000248, 10.330514], [17.633922, 5.089776, 7.0], [16.373906, 6.544716, 8.665257], [17.633922, 5.089776, 10.330514], [3.148101, 3.999409, 7.0], [19.520608, 5.44779, 8.665257], [3.148101, 3.999409, 10.330514], [15.114375, 2.908763, 7.003111], [2.514808, 2.186484, 8.665257], [15.114375, 2.908763, 10.327403], [18.263445, 1.818676, 7.0], [17.010053, 3.273586, 8.665257], [18.263445, 1.818676, 10.330514], [6.29814, 2.908203, 7.0], [5.038125, 4.363144, 8.665257], [6.29814, 2.908203, 10.330514], [9.445757, 1.817837, 7.0], [8.184826, 3.266218, 8.665257], [9.445757, 1.817837, 10.330514], [3.778594, 0.727191, 7.003111], [8.812465, 0.004912, 8.665257], [3.778594, 0.727191, 10.327403], [15.744383, 14.908108, 7.0], [5.674272, 1.092014, 8.665257], [15.744383, 14.908108, 10.330514], [12.595797, 0.726631, 7.0], [11.335781, 2.181572, 8.665257], [12.595797, 0.726631, 10.330514], [24.560132, 14.907269, 7.0], [14.482483, 1.084646, 8.665257], [24.560132, 14.907269, 10.330514], [18.892968, 13.816623, 7.003111], [23.926839, 13.094345, 8.665257], [18.892968, 13.816623, 10.327403], [22.042039, 12.726536, 7.0], [20.788646, 14.181446, 8.665257], [22.042039, 12.726536, 10.330514], [10.076734, 13.816064, 7.0], [0.0, 0.0, 8.665257], [10.076734, 13.816064, 10.330514], [13.224351, 12.725697, 7.0], [11.96342, 14.174078, 8.665257], [13.224351, 12.725697, 10.330514], [7.557187, 11.635051, 7.003111], [12.591058, 10.912773, 8.665257], [7.557187, 11.635051, 10.327403], [10.706258, 10.544964, 7.0], [9.452865, 11.999874, 8.665257], [10.706258, 10.544964, 10.330514], [22.841614, 12.047448, 13.606514], [23.82125, 13.744226, 15.220708], [22.841614, 12.047448, 17.077895], [19.902708, 10.35067, 13.606514], [20.882343, 12.047448, 15.220708], [19.902708, 10.35067, 17.077895], [19.902708, 6.957113, 13.606514], [20.882343, 8.653891, 15.220708], [19.902708, 6.957113, 17.077895], [16.963802, 12.047448, 13.606514], [17.943437, 13.744226, 15.220708], [16.963802, 12.047448, 17.077895], [16.963802, 8.653891, 13.606514], [17.943437, 10.35067, 15.220708], [16.963802, 8.653891, 17.077895], [16.963802, 5.260335, 13.606514], [17.943437, 6.957113, 15.220708], [16.963802, 5.260335, 17.077895], [16.963802, 1.866778, 13.606514], [17.943437, 3.563557, 15.220708], [16.963802, 1.866778, 17.077895], [14.024896, 10.35067, 13.606514], [15.004531, 12.047448, 15.220708], [14.024896, 10.35067, 17.077895], [14.024896, 6.957113, 13.606514], [15.004531, 8.653891, 15.220708], [14.024896, 6.957113, 17.077895], [14.024896, 3.563557, 13.606514], [15.004531, 5.260335, 15.220708], [14.024896, 3.563557, 17.077895], [14.024896, 0.17, 13.606514], [15.004531, 1.866778, 15.220708], [14.024896, 0.17, 17.077895], [11.085989, 12.047448, 13.606514], [12.065625, 13.744226, 15.220708], [11.085989, 12.047448, 17.077895], [11.085989, 8.653891, 13.606514], [12.065625, 10.35067, 15.220708], [11.085989, 8.653891, 17.077895], [11.085989, 5.260335, 13.606514], [12.065625, 6.957113, 15.220708], [11.085989, 5.260335, 17.077895], [11.085989, 1.866778, 13.606514], [12.065625, 3.563557, 15.220708], [11.085989, 1.866778, 17.077895], [19.902708, 13.744226, 13.606514], [12.065625, 0.17, 15.220708], [19.902708, 13.744226, 17.077895], [8.147083, 10.35067, 13.606514], [9.126718, 12.047448, 15.220708], [8.147083, 10.35067, 17.077895], [8.147083, 6.957113, 13.606514], [9.126719, 8.653891, 15.220708], [8.147083, 6.957113, 17.077895], [8.147083, 3.563557, 13.606514], [9.126719, 5.260335, 15.220708], [8.147083, 3.563557, 17.077895], [8.147083, 0.17, 13.606514], [9.126719, 1.866778, 15.220708], [8.147083, 0.17, 17.077895], [5.208177, 8.653891, 13.606514], [6.187812, 10.35067, 15.220708], [5.208177, 8.653891, 17.077895], [5.208177, 5.260335, 13.606514], [6.187812, 6.957113, 15.220708], [5.208177, 5.260335, 17.077895], [5.208177, 1.866778, 13.606514], [6.187812, 3.563557, 15.220708], [5.208177, 1.866778, 17.077895], [14.024895, 13.744226, 13.606514], [6.187812, 0.17, 15.220708], [14.024895, 13.744226, 17.077895], [2.269271, 3.563557, 13.606514], [3.248906, 5.260335, 15.220708], [2.269271, 3.563557, 17.077895], [2.269271, 0.17, 13.606514], [3.248906, 1.866778, 15.220708], [2.269271, 0.17, 17.077895], [8.147083, 13.744226, 13.606514], [0.31, 0.17, 15.220708], [8.147083, 13.744226, 17.077895]]}, "relaxed": {"symbols": ["Se", "Mo", "Se", "Se", "W", "Se", "Se", "W", "Se", "Se", "W", "Se", "Se", "Mo", "Se", "Se", "W", "Se", "Se", "W", "Se", "Se", "W", "Se", "Se", "Mo", "Se", "Se", "W", "Se", "Se", "W", "Se", "Se", "W", "Se", "Se", "Mo", "Se", "Se", "W", "Se", "Se", "W", "Se", "Se", "W", "Se", "Se", "Mo", "Se", "Se", "W", "Se", "Se", "W", "Se", "Se", "W", "Se", "Se", "Mo", "Se", "Se", "W", "Se", "Se", "W", "Se", "Se", "W", "Se", "Se", "Mo", "Se", "Se", "W", "Se", "Se", "W", "Se", "Se", "W", "Se", "Se", "W", "Te", "Se", "W", "Te", "Se", "W", "Te", "Se", "W", "Te", "Se", "W", "Te", "Se", "W", "Te", "Se", "W", "Te", "Se", "W", "Te", "Se", "W", "Te", "Se", "W", "Te", "Se", "W", "Te", "Se", "W", "Te", "Se", "W", "Te", "Se", "W", "Te", "Se", "W", "Te", "Se", "W", "Te", "Se", "W", "Te", "Se", "W", "Te", "Se", "W", "Te", "Se", "W", "Te", "Se", "W", "Te", "Se", "W", "Te", "Se", "W", "Te", "Se", "W", "Te", "Se", "W", "Te", "Se", "W", "Te", "Se", "W", "Te"], "cell": [[17.633437, 0.0, 0.0], [8.816718, 15.271004, 0.0], [0.0, 0.0, 24.342036]], "positions": [[16.374706, 11.634523, 7.000362], [15.11283, 13.089396, 8.656735], [16.371873, 11.632194, 10.310667], [19.521721, 10.543795, 7.000095], [18.259339, 11.992246, 8.655911], [19.518705, 10.545344, 10.308249], [13.854966, 9.453643, 7.004576], [18.888208, 8.731991, 8.654625], [13.854331, 9.449473, 10.308851], [17.003617, 8.363773, 7.0], [15.750522, 9.817654, 8.655742], [17.004238, 8.361757, 10.307324], [22.672872, 9.452676, 7.000568], [21.411626, 10.909113, 8.655344], [22.671592, 9.455784, 10.311354], [8.185304, 8.362376, 7.000962], [6.925816, 9.811264, 8.657932], [8.186245, 8.363607, 10.316025], [20.152268, 7.272055, 7.004033], [7.553541, 6.550651, 8.657776], [20.154327, 7.273986, 10.304567], [5.668235, 6.182124, 7.000775], [4.416088, 7.638147, 8.656047], [5.670224, 6.185687, 10.31385], [11.336411, 7.271212, 7.001093], [10.07665, 8.726204, 8.657671], [11.337612, 7.268425, 10.316472], [14.483146, 6.180404, 7.000676], [13.223032, 7.627596, 8.657366], [14.484872, 6.177424, 10.312467], [8.81673, 5.090384, 7.005409], [13.850229, 4.366826, 8.657786], [8.818035, 5.091, 10.314106], [11.966005, 4.001171, 7.00107], [10.7131, 5.454904, 8.658428], [11.966311, 3.99886, 10.317492], [17.634282, 5.089262, 7.000318], [16.374506, 6.54329, 8.65472], [17.638129, 5.08837, 10.310461], [3.147588, 3.999844, 7.000677], [19.521174, 5.447269, 8.655841], [3.151317, 4.00134, 10.312832], [15.114743, 2.908594, 7.004883], [2.515319, 2.187372, 8.657699], [15.115721, 2.907391, 10.311643], [18.264054, 1.81934, 7.000962], [17.011808, 3.273099, 8.657509], [18.26615, 1.819303, 10.31516], [6.298842, 2.907547, 7.001044], [5.039132, 4.364068, 8.656628], [6.299678, 2.909561, 10.316897], [9.445482, 1.817784, 7.001211], [8.185042, 3.266298, 8.658545], [9.443841, 1.817918, 10.318007], [3.778305, 0.726916, 7.005075], [8.81089, 0.005612, 8.658137], [3.779715, 0.727861, 10.312794], [15.744175, 14.909002, 7.001062], [5.67443, 1.093046, 8.658554], [15.7429, 14.908504, 10.31581], [12.595662, 0.725916, 7.001067], [11.335358, 2.18126, 8.657791], [12.594218, 0.726725, 10.316785], [24.559217, 14.907397, 7.001137], [14.481715, 1.083636, 8.65814], [24.559114, 14.908057, 10.316526], [18.892896, 13.816391, 7.004686], [23.925725, 13.095411, 8.658548], [18.889033, 13.817298, 10.310115], [22.042232, 12.727119, 7.000713], [20.788231, 14.181669, 8.657779], [22.038759, 12.729888, 10.313605], [10.077062, 13.815184, 7.001195], [0.000205, -0.000214, 8.657949], [10.076986, 13.815644, 10.31704], [13.223672, 12.725633, 7.000911], [11.962928, 14.173054, 8.659059], [13.222115, 12.723303, 10.315287], [7.557095, 11.635472, 7.005011], [12.590422, 10.912948, 8.658113], [7.556196, 11.63656, 10.312179], [10.706884, 10.545286, 7.001094], [9.453519, 11.99977, 8.658657], [10.705869, 10.54382, 10.316361], [22.843774, 12.04518, 13.850319], [23.821936, 13.744606, 15.472519], [22.8417, 12.047451, 17.341197], [19.904594, 10.349838, 13.855309], [20.884253, 12.047369, 15.47426], [19.902845, 10.350602, 17.342036], [19.901089, 6.954669, 13.855658], [20.882879, 8.653178, 15.475177], [19.902769, 6.957146, 17.341659], [16.967131, 12.049632, 13.852946], [17.944933, 13.745334, 15.473779], [16.963894, 12.047466, 17.341469], [16.963498, 8.656045, 13.856387], [17.944211, 10.351255, 15.475848], [16.963945, 8.653663, 17.341835], [16.959431, 5.261742, 13.853279], [17.94278, 6.956853, 15.475644], [16.963937, 5.260317, 17.341858], [16.961095, 1.86707, 13.848564], [17.942439, 3.563431, 15.47367], [16.963893, 1.866814, 17.341039], [14.02515, 10.354218, 13.851212], [15.005297, 12.04836, 15.473909], [14.025055, 10.350636, 17.341659], [14.022402, 6.959699, 13.851236], [15.003698, 8.655194, 15.474621], [14.025027, 6.957175, 17.341349], [14.022198, 3.565345, 13.848252], [15.003132, 5.261003, 15.474362], [14.025034, 3.563331, 17.341197], [14.024634, 0.17051, 13.847055], [15.004292, 1.867145, 15.472834], [14.025038, 0.169916, 17.341357], [11.086589, 12.048311, 13.847271], [12.065806, 13.744683, 15.47217], [11.086094, 12.047503, 17.340888], [11.085431, 8.654753, 13.847832], [12.06516, 10.351286, 15.473169], [11.086135, 8.653695, 17.341136], [11.084106, 5.261407, 13.846159], [12.064518, 6.957616, 15.473351], [11.086138, 5.2603, 17.341384], [11.086613, 1.867619, 13.846413], [12.065095, 3.564431, 15.472684], [11.086088, 1.866804, 17.340979], [19.906038, 13.744679, 13.850266], [12.066633, 0.170661, 15.473274], [19.902874, 13.743935, 17.341348], [8.147321, 10.348872, 13.847682], [9.127077, 12.047088, 15.471914], [8.147225, 10.350621, 17.341352], [8.146625, 6.954395, 13.84754], [9.126251, 8.653646, 15.472481], [8.147179, 6.957176, 17.341049], [8.147377, 3.562464, 13.846061], [9.126429, 5.259751, 15.47297], [8.147194, 3.563337, 17.341083], [8.149446, 0.171521, 13.847292], [9.127679, 1.866827, 15.472829], [8.147197, 0.169937, 17.341448], [5.209019, 8.649575, 13.852139], [6.188511, 10.349776, 15.473717], [5.208307, 8.653649, 17.341481], [5.206745, 5.257204, 13.849855], [6.188057, 6.955226, 15.473794], [5.208273, 5.260292, 17.341628], [5.208349, 1.865995, 13.84746], [6.187964, 3.562468, 15.472895], [5.208226, 1.86681, 17.341004], [14.026867, 13.746378, 13.848527], [6.188705, 0.16997, 15.473093], [14.025026, 13.744, 17.341155], [2.266491, 3.562224, 13.850704], [3.248626, 5.258703, 15.474716], [2.269396, 3.563324, 17.341338], [2.268193, 0.170508, 13.847008], [3.249018, 1.865624, 15.472714], [2.269375, 0.169958, 17.341276], [8.147227, 13.743545, 13.847064], [0.309854, 0.169815, 15.472465], [8.147242, 13.743969, 17.340969]]}}, "notes_on_the_results": {"warnings": ["One barrier is too near zero for this method to settle the type of alignment."]}, "run_times": ["r²SCAN+rVV10 relaxation of a free sheet in VASP, on 5×5 k-points (12 atoms): 1,247 s on 16 vCPUs (Intel Xeon).", "r²SCAN and HSE06 bands of a free sheet in VASP, on 6×6 k-points (12 atoms): 261 s on 60 vCPUs (Intel Xeon).", "r²SCAN bands of a free sheet with spin–orbit coupling in VASP, on 6×6 k-points (12 atoms): 199 s on 60 vCPUs (Intel Xeon).", "r²SCAN+rVV10 relaxation of a free sheet in VASP, on 9×9 k-points (3 atoms): 325 s on 16 vCPUs (Intel Xeon).", "r²SCAN and HSE06 bands of a free sheet in VASP, on 18×18 k-points (3 atoms): 241 s on 16 vCPUs (Intel Xeon).", "r²SCAN bands of a free sheet with spin–orbit coupling in VASP, on 36×36 k-points (3 atoms): 333 s on 16 vCPUs (AMD EPYC).", "r²SCAN+rVV10 search for the stack's spacing in VASP, on 2×2 k-points (165 atoms): 10,269 s on 60 vCPUs (AMD EPYC).", "r²SCAN+rVV10 relaxation of the stack in VASP, on 2×2 k-points (165 atoms): 23,954 s on 60 vCPUs (Intel Xeon).", "r²SCAN+rVV10 energy and dipole of the stack in VASP, on 2×2 k-points (165 atoms): 7,001 s on 60 vCPUs (AMD EPYC).", "r²SCAN+rVV10 energy and dipole of the stack's lower sheet in VASP, on 2×2 k-points (84 atoms): 3,964 s on 60 vCPUs (AMD EPYC).", "r²SCAN+rVV10 energy and dipole of the stack's upper sheet in VASP, on 2×2 k-points (81 atoms): 6,886 s on 60 vCPUs (Intel Xeon)."]}